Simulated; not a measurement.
{"formula": "Cs3NaTh2S6", "space_group": "C2/m", "property": "spin–orbit splittings at the band edges", "method": {"name": "r²SCAN with spin–orbit coupling", "program": "dft", "known_error": "In our tests on 11 semiconductors with no atom heavier than tellurium, r²SCAN's split-off energies were typically 5% under the measured ones (in Carrier and Wei, arXiv:cond-mat/0403409), while its gaps are usually too narrow, and its spin splittings have had only one test against measurement (Sakano et al., arXiv:1205.3005)."}, "notes": ["The bands, and so the gap, were made self-consistent with spin–orbit coupling, with no atom moved.", "The crystal has an inversion, which with time reversal keeps every level twofold, so no band's spins are split.", "Coordinates of k are in the reciprocal axes of the conventional cell.", "The remaining notes are on the crystal's structure and ground state.", "The gap in r²SCAN+rVV10 is typically 20 to 30% too narrow, by our tests."], "values": {"r²SCAN_gap_without_the_coupling_eV": 3.14, "r²SCAN_gap_with_the_coupling_eV": 3.11, "valence_top_at": "zone-boundary point k = (0.5, 0.5, 0)", "conduction_bottom_at": "zone-boundary point k = (0.5, 0.5, −0.5)", "valence_spin_splitting_meV": 0, "valence_spin_splitting_coefficient_α_eV_Å": 0, "conduction_spin_splitting_meV": 0, "conduction_spin_splitting_coefficient_α_eV_Å": 0}, "structure": {"cell": {"a": 7.321, "b": 12.69, "c": 8.373, "beta": 106.66}, "sites": [["Cs", "2a", 0, 0, 0], ["Cs", "4g", 0, 0.3442, 0], ["Na", "2d", 0, 0.5, 0.5], ["Th", "4h", 0, 0.1673, 0.5], ["S", "4i", 0.2068, 0, 0.6841], ["S", "8j", 0.2425, 0.3207, 0.6911]], "relaxed_in": "r²SCAN+rVV10", "starting_structure": "a calculated one from the Alexandria database"}, "ground_state": {"method": "r²SCAN+rVV10", "program": "dft", "energy_above_hull_meV_per_atom": 0, "magnetic_order": "none"}, "notes_on_the_results": {"notes": ["Without the coupling, neither edge is a threefold level that lies clear of the other bands, so no split-off energy is given."]}, "run_times": {"this_property": ["r²SCAN single point, 2 runs (12 atoms): 13 s (30 k-points) and 27 s (100 k-points) on 4 vCPUs (Intel Xeon).", "r²SCAN single point with band energies, 3 runs (12 atoms, 30 k-points): from 7 s (bands at 59 k-points) to 22 s (bands at 78 k-points) on 16 vCPUs, summing to 36 s.", "r²SCAN+SOC single point with band energies (12 atoms, 30 k-points, with a search for the band edges over many further k-points): 17 s on 16 vCPUs (Intel Xeon).", "Together these used 17 vCPU-minutes."]}}